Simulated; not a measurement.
{"formula": "Cr3RhAs4", "space_group": "P2/m", "property": "magnetic moments under pressure", "method": {"name": "r²SCAN, from cells of slightly less and more volume with the shape and atoms relaxed, at 0 K", "program": "dft", "known_error": "In our tests of r²SCAN on three strongly magnetic metals, the net moment's fall with pressure was within 12% of the measured one in two of them, but three times too small in YFe₂, and in 29 crystals whose d ln m/d ln V was 1 or more, another meta-GGA found no magnetic order in half, and typically differed by a factor of two in the rest."}, "notes": ["r²SCAN can give V, Cr or Mn moments that are too large, or that the real metal lacks, and may then make it far too soft. In one test, on ten metals in which a third or more of the atoms were of those elements and had at least 1 μB, three bulk moduli were 24 to 43% below the measured ones, and the rest within 18%.", "The remaining notes are on the crystal's structure and ground state.", "r²SCAN puts the magnetic metals Cr, Fe and Co too low in energy beside many of their compounds, so one that has been made can seem unstable, most of all where that element is among its competing phases.", "r²SCAN can give a metal moments that are too large, or that the real one lacks, and can choose the wrong order.", "r²SCAN's large moments on Cr made several metals' volumes over 5% too large in our tests."], "structure": {"cell": {"a": 5.495, "b": 3.75, "c": 6.453, "beta": 90.07}, "sites": [["Cr", "1a", 0, 0, 0], ["Cr", "1d", 0.5, 0, 0], ["Cr", "1f", 0, 0.5, 0.5], ["Rh", "1h", 0.5, 0.5, 0.5], ["As", "2m", 0.2588, 0, 0.6647], ["As", "2n", 0.2534, 0.5, 0.1657]], "relaxed_in": "r²SCAN", "starting_structure": "a calculated one from the Open Quantum Materials Database"}, "values": {"log_moment_slope_with_log_volume": 0.88, "hydrostatic_bulk_modulus_GPa": 115}, "ground_state": {"method": "r²SCAN", "program": "dft", "energy_above_hull_meV_per_atom": 44, "magnetic_order": "ferrimagnetic"}, "notes_on_the_results": {"notes": ["With 2% less and more volume (steps of 0.02 in ln V), and the shape and atoms relaxed, in the same magnetic order, the pressure changes by +2.40 and −2.18 GPa, which is a bulk modulus of 115 GPa. Each 1% of volume changes a by 0.34%, b by 0.32% and c by 0.34%, and the angles too.", "The integral of the spin density's size, which is 1.30 μB per atom, changes by −1.77% when squeezed and by +1.75% when stretched, so d ln m/d ln V is 0.88. The net moment changes by −0.014 and +0.012 μB per formula unit.", "The remaining notes are on the crystal's structure and ground state.", "The crystal's relaxation began in space group Pm with 8 atoms in the primitive cell, and ended within 0.03 Å of the higher symmetry of space group P2/m."]}, "run_times": {"this_property": ["r²SCAN relaxation in a fixed cell, 7 runs (8 atoms, 640 k-points, spin-polarised): from 25 s (1 step) to 55 s (3 steps) on 16 vCPUs (AMD EPYC), summing to 4.4 min."]}}